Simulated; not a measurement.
{"formula": "PbAlO(BO3)", "space_group": "Pnma", "property": "relaxed structure and ground state", "method": {"name": "LAK", "program": "VASP 6.6.1", "in_general": "The crystal is relaxed with density functional theory in VASP, a plane-wave PAW code, using LAK, a meta-GGA functional, with spin. DFT starts from a learned potential's guess (PET-MAD or PET-OMat) where that lies near the starting structure, and from the starting structure too where the guess goes far. A few collinear magnetic orders are tried wherever a moment survives, and the relaxation keeps the starting symmetry unless such an order lowers it. All this is at 0 K, for perfectly ordered crystals, without zero-point energy, spin–orbit coupling, a Hubbard U or long-range dispersion forces. VASP gives the energies, forces and stresses, and our own optimiser moves the atoms and the cell, with the stress corrected for the finite cutoff.", "caveats": ["Spin–orbit coupling, which is left out, may narrow this gap. In our tests on 186 insulators with lead, pooled over methods from PBE and r²SCAN to hybrids and G₀W₀, it took 0.3 eV off the gap in the median, and up to 1.4."]}, "values": {"volume_Å3_per_atom": 11.81, "density_g_per_cm3": 6.21, "formation_energy_eV_per_atom": -2.542, "band_gap_eV": 3.42, "least_direct_gap_eV": 3.52, "magnetic_order": "none"}, "structure": {"cell": {"a": 7.014, "b": 5.785, "c": 8.151}, "sites": [["Pb", "4c", 0.0627, 0.25, 0.3614], ["Al", "4a", 0, 0, 0], ["B", "4c", 0.2705, 0.25, 0.7555], ["O", "4c", 0.1661, 0.25, 0.8992], ["O", "4c", 0.4031, 0.25, 0.3912], ["O", "8d", 0.1745, 0.5446, 0.1827]], "relaxed_in": "LAK", "starting_structure": "a measured one from the Crystallography Open Database", "before_relaxation": {"space_group": "Pnma", "cell": {"a": 6.921, "b": 5.713, "c": 8.021}, "sites": [["Pb", "4c", 0.0623, 0.25, 0.3619], ["Al", "4a", 0, 0, 0], ["B", "4c", 0.2701, 0.25, 0.7585], ["O", "4c", 0.1669, 0.25, 0.9039], ["O", "4c", 0.4002, 0.25, 0.3885], ["O", "8d", 0.1722, 0.5436, 0.1844]]}}, "measured": ["Measured at an unlisted temperature: a = 6.921 Å, b = 5.713 Å and c = 8.021 Å (Park et al., Solid State Sciences 5, 565, 2003; COD 1533961). The relaxed volume is 4.3% larger. In the measured cell, the relaxed fractional coordinates put every atom within 0.04 Å of its measured place."], "notes_on_the_results": {"notes": ["Relaxed PbAlO(BO₃): space group Pnma, 28 atoms in the primitive cell, 11.81 Å³ per atom, 6.21 g/cm³", "Neighbours: Pb has 4 O (1 at 2.34, 2 at 2.37 and 1 at 2.40 Å) [PbO₄, all to one side, with angles of 68, 75, 92 and 124°]. Al has 6 O (2 at 1.83, 2 at 1.94 and 2 at 2.03 Å) [AlO₆ octahedron, uneven bonds, angles 81 to 99°]. B has 3 O at 1.38 Å. O1 has 1 B at 1.38 Å and 2 Al at 2.03 Å. O2 has 2 Al at 1.83 Å (105° apart) and 2 Pb at 2.34 and 2.40 Å. O3 has 1 B at 1.38 Å, 1 Al at 1.94 Å (B–O–Al 128°) and 1 Pb at 2.37 Å. The shortest Al–Al distance is 2.89 Å, Pb–Al 3.31 Å and Pb–Pb 3.77 Å.", "Formation energy: −2.542 eV per atom, from fcc Pb (space group Fm-3m), fcc Al (space group Fm-3m), α-rhombohedral B (space group R-3m) and O₂ molecules.", "Magnetism: no moments survive from a start with parallel spins.", "Band gap (LAK): 3.42 eV, indirect, from Γ to a point near k = (0.04, 0.23, 0.21). The least direct gap is 3.52 eV, at a point near k = (0, 0.14, 0). Spin–orbit coupling, which is left out, may narrow this gap. In our tests on 186 insulators with lead, pooled over methods from PBE and r²SCAN to hybrids and G₀W₀, it took 0.3 eV off the gap in the median, and up to 1.4. Here k is in the reciprocal axes of the conventional cell."]}, "run_times": {"this_calculation": ["VASP, LAK single point (28 atoms, 16 k-points, spin-polarised, light settings): 9.9 min on 4 vCPUs (AMD EPYC).", "VASP, LAK single point (28 atoms, 72 k-points): 3.8 min on 16 vCPUs (AMD EPYC).", "The learned potential PET-OMat, finite-difference Hessian to precondition DFT's relaxation (28 atoms): 10 s on 4 vCPUs (AMD EPYC).", "VASP, LAK relaxation (28 atoms, 16 k-points, 5 steps): 7.1 min on 16 vCPUs (AMD EPYC).", "VASP, LAK single point with band energies (28 atoms, 36 k-points, bands at 84 k-points): 14 min on 16 vCPUs (AMD EPYC).", "Together these used 7.2 vCPU-hours."]}}